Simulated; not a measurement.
{"formula": "BaAg2HfS4", "space_group": "I222", "property": "Bader charges", "method": {"name": "r²SCAN+rVV10, with Bader's analysis of the density", "program": "our DFT code", "known_error": "In our tests on over 100 crystals, our DFT code's and VASP's mean charges of an element differed by 0.01 e in the median, and by about 0.3 e at most, in perchlorates, where our DFT code's match a calculation with all the electrons."}, "notes": ["A Bader charge is not an oxidation state: in a salt it's usually smaller, and in an alloy it also counts how the atoms share the space.", "Our own script averages the atoms' charges, and gives any maximum of the density on a bond between two like atoms of a non-metal or metalloid to those atoms.", "The values leave out spin–orbit coupling.", "The remaining notes are on the crystal's structure and ground state.", "r²SCAN+rVV10 puts Cu's and Ag's filled d levels too high, so such a compound's gap is typically 0.6 to 1.1 eV too narrow, and can close."], "structure": {"cell": {"a": 6.613, "b": 7.233, "c": 8.242}, "sites": [["Ag", "4i", 0, 0, 0.3249], ["Ba", "2b", 0.5, 0, 0], ["Hf", "2d", 0, 0.5, 0], ["S", "8k", 0.1981, 0.3025, 0.8292]], "relaxed_in": "r²SCAN+rVV10", "starting_structure": "a calculated one from the Alexandria database"}, "values": {"mean_charges_e": {"Ag": 0.36, "Ba": 1.54, "Hf": 2.13, "S": -1.1}, "mean_basin_volumes_Å3": {"Ag": 21.0, "Ba": 26.9, "Hf": 14.2, "S": 28.5}}, "ground_state": {"method": "r²SCAN+rVV10", "program": "our DFT code", "energy_above_hull_meV_per_atom": 72, "magnetic_order": "none"}, "run_times": {"this_property": ["Our DFT code, r²SCAN+rVV10 single point with Bader charges (8 atoms, 192 k-points): 25 s on 4 vCPUs (AMD EPYC)."]}}